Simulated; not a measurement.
{"material": "amorphous B₀.₈Ta₀.₂O₁.₇ on GaN", "family": "amorphous insulators on GaN and silicon carbide", "design": {"channel": "GaN", "host": "B", "guest": "Ta", "share": 0.2, "nitrogen": 0}, "what": "one periodic stack of amorphous B₀.₈Ta₀.₂O₁.₇ and GaN(0001), with two interfaces", "formula": "Ga120Ta9B37H18N120O87", "method": "Quenched from the melt with the learned potential PET-MAD, and partly relaxed in r²SCAN with the channel's inner planes held. The barriers use this stack's line-up, HSE06 edges for the channel, and dielectric-dependent PBE0 edges for the vibrating glass. The channel is two mirrored halves, whose backs are capped with hydrogen and face each other across a gap.", "check_against_measurements": {"summary": "Barriers for holes were compared with 18 photoemission values from three groups, mostly of simple oxides on GaN. A change of insulator within one group's values was 0.63 eV off, against 1.03 eV for predicting no change, but among the metal oxides alone it was hardly better than predicting no change. Barriers for electrons failed the same check (1.6 eV off, no better than no change), and oxynitrides, the interface's own dipole and the other properties are unchecked.", "properties": {"barrier for holes": {"bar": "missed, with an error in a change of 0.63 eV, where 0.5 was allowed and predicting no change gives 1.03", "least_change_taken_as_resolved": "0.65 eV"}}, "failed": {"barrier for electrons": "an error in a change of 1.63 eV, against a bar of 0.50 and 1.60 for predicting no change"}}, "known_limit": "Against 12 measured cases on GaN and SiC, ten of this method's conduction edges were within about 0.8 eV, as often high as low. MgO's was about 3 eV too low, and that of an oxide of Al and Ti 1.5 eV too high. So a change in the barrier for electrons between insulators was no better than predicting none.", "caveats": ["By our own rule, a cell is partly crystallised if its cations' strongest Bragg peak is over half a perfect crystal's. Glassy ones have 0.15 to 0.4 of it, and some lie between.", "The hybrid's gaps of these glasses can miss those of real films by about 2 eV either way. Silica's is 9.9 eV against a measured 8.9 (Afanas'ev and Stesmans, 2000), and MgO's barriers on GaN are 2.3 eV for holes and 0.1 for electrons, against a measured 1.2 and 2.8 (Supardan and colleagues, 2019)."], "quench_ps": 13.8, "partly_crystallised": false, "strongest_bragg_peak_of_the_cations": 0.247, "barriers_ev": {"electrons": 2.781, "holes": 1.592}, "r2scan_gap_at_one_k_point_ev": 2.402, "largest_force_left_ev_angstrom": 0.407, "structure_from_learned_potential": {"lattice_angstrom": [[9.567, 5.524, 0.0], [-9.567, 5.524, 0.0], [0.0, 0.0, 47.393]], "sites_fractional": [["Ga", 0.0036, 0.5063, 0.5905], ["Ga", 0.17, 0.8342, 0.5912], ["Ga", 0.0101, 0.0076, 0.5948], ["Ga", 0.1609, 0.3321, 0.5907], ["Ga", 0.3381, 0.6607, 0.5925], ["Ga", 0.3356, 0.1649, 0.5885], ["Ga", 0.4921, 0.4939, 0.5904], ["Ga", 0.6671, 0.8322, 0.5903], ["Ga", 0.5084, 0.996, 0.5928], ["Ga", 0.665, 0.3312, 0.5917], ["Ga", 0.8284, 0.6732, 0.5942], ["Ga", 0.8336, 0.1643, 0.5902], ["N", 0.172, 0.6666, 0.579], ["N", 0.3403, 0.9976, 0.5786], ["N", 0.1685, 0.1691, 0.5775], ["N", 0.3274, 0.494, 0.5767], ["N", 0.4993, 0.8278, 0.5776], ["N", 0.5013, 0.3332, 0.5771], ["N", 0.661, 0.6622, 0.5782], ["N", 0.8381, 0.9966, 0.5787], ["N", 0.6679, 0.1664, 0.5781], ["N", 0.8347, 0.506, 0.5811], ["N", 0.0001, 0.8352, 0.58], ["N", 0.9961, 0.3382, 0.5772], ["Ga", 0.1681, 0.6666, 0.5373], ["Ga", 0.335, 0.9992, 0.5372], ["Ga", 0.166, 0.1668, 0.5368], ["Ga", 0.3324, 0.4993, 0.5366], ["Ga", 0.4995, 0.8324, 0.537], ["Ga", 0.5003, 0.3338, 0.5365], ["Ga", 0.6659, 0.666, 0.5372], ["Ga", 0.8348, 0.9993, 0.5374], ["Ga", 0.6665, 0.1663, 0.5372], ["Ga", 0.8333, 0.5011, 0.538], ["Ga", 0.9995, 0.8341, 0.5382], ["Ga", 0.9997, 0.3341, 0.5365], ["N", 0.0, 0.5, 0.5237], ["N", 0.1667, 0.8333, 0.5237], ["N", 0.0, 0.0, 0.5237], ["N", 0.1667, 0.3333, 0.5237], ["N", 0.3333, 0.6667, 0.5237], ["N", 0.3333, 0.1667, 0.5237], ["N", 0.5, 0.5, 0.5237], ["N", 0.6667, 0.8333, 0.5237], ["N", 0.5, 0.0, 0.5237], ["N", 0.6667, 0.3333, 0.5237], ["N", 0.8333, 0.6667, 0.5237], ["N", 0.8333, 0.1667, 0.5237], ["Ga", 0.0, 0.5, 0.4824], ["Ga", 0.1667, 0.8333, 0.4824], ["Ga", 0.0, 0.0, 0.4824], ["Ga", 0.1667, 0.3333, 0.4824], ["Ga", 0.3333, 0.6667, 0.4824], ["Ga", 0.3333, 0.1667, 0.4824], ["Ga", 0.5, 0.5, 0.4824], ["Ga", 0.6667, 0.8333, 0.4824], ["Ga", 0.5, 0.0, 0.4824], ["Ga", 0.6667, 0.3333, 0.4824], ["Ga", 0.8333, 0.6667, 0.4824], ["Ga", 0.8333, 0.1667, 0.4824], ["N", 0.1667, 0.6667, 0.4689], ["N", 0.3333, 1.0, 0.4689], ["N", 0.1667, 0.1667, 0.4689], ["N", 0.3333, 0.5, 0.4689], ["N", 0.5, 0.8333, 0.4689], ["N", 0.5, 0.3333, 0.4689], ["N", 0.6667, 0.6667, 0.4689], ["N", 0.8333, 1.0, 0.4689], ["N", 0.6667, 0.1667, 0.4689], ["N", 0.8333, 0.5, 0.4689], ["N", 0.0, 0.8333, 0.4689], ["N", 1.0, 0.3333, 0.4689], ["Ga", 0.1667, 0.6667, 0.4276], ["Ga", 0.3333, 1.0, 0.4276], ["Ga", 0.1667, 0.1667, 0.4276], ["Ga", 0.3333, 0.5, 0.4276], ["Ga", 0.5, 0.8333, 0.4276], ["Ga", 0.5, 0.3333, 0.4276], ["Ga", 0.6667, 0.6667, 0.4276], ["Ga", 0.8333, 1.0, 0.4276], ["Ga", 0.6667, 0.1667, 0.4276], ["Ga", 0.8333, 0.5, 0.4276], ["Ga", 0.0, 0.8333, 0.4276], ["Ga", 1.0, 0.3333, 0.4276], ["N", 0.0, 0.5, 0.4141], ["N", 0.1667, 0.8333, 0.4141], ["N", 0.0, 0.0, 0.4141], ["N", 0.1667, 0.3333, 0.4141], ["N", 0.3333, 0.6667, 0.4141], ["N", 0.3333, 0.1667, 0.4141], ["N", 0.5, 0.5, 0.4141], ["N", 0.6667, 0.8333, 0.4141], ["N", 0.5, 0.0, 0.4141], ["N", 0.6667, 0.3333, 0.4141], ["N", 0.8333, 0.6667, 0.4141], ["N", 0.8333, 0.1667, 0.4141], ["Ga", 0.0, 0.5, 0.3728], ["Ga", 0.1667, 0.8333, 0.3728], ["Ga", 0.0, 0.0, 0.3728], ["Ga", 0.1667, 0.3333, 0.3728], ["Ga", 0.3333, 0.6667, 0.3728], ["Ga", 0.3333, 0.1667, 0.3728], ["Ga", 0.5, 0.5, 0.3728], ["Ga", 0.6667, 0.8333, 0.3728], ["Ga", 0.5, 0.0, 0.3728], ["Ga", 0.6667, 0.3333, 0.3728], ["Ga", 0.8333, 0.6667, 0.3728], ["Ga", 0.8333, 0.1667, 0.3728], ["N", 0.1667, 0.6667, 0.3593], ["N", 0.3333, 1.0, 0.3593], ["N", 0.1667, 0.1667, 0.3593], ["N", 0.3333, 0.5, 0.3593], ["N", 0.5, 0.8333, 0.3593], ["N", 0.5, 0.3333, 0.3593], ["N", 0.6667, 0.6667, 0.3593], ["N", 0.8333, 1.0, 0.3593], ["N", 0.6667, 0.1667, 0.3593], ["N", 0.8333, 0.5, 0.3593], ["N", 0.0, 0.8333, 0.3593], ["N", 1.0, 0.3333, 0.3593], ["H", 0.3333, 1.0, 0.3378], ["H", 0.1667, 0.1667, 0.3378], ["H", 0.3333, 0.5, 0.3378], ["H", 0.5, 0.8333, 0.3378], ["H", 0.6667, 0.6667, 0.3378], ["H", 0.6667, 0.1667, 0.3378], ["H", 0.8333, 0.5, 0.3378], ["H", 0.0, 0.8333, 0.3378], ["H", 1.0, 0.3333, 0.3378], ["Ga", 0.9996, 0.5002, 0.0011], ["Ga", 0.1608, 0.8319, 0.0004], ["Ga", 0.9952, 0.9968, 0.0014], ["Ga", 0.1548, 0.3202, 0.9987], ["Ga", 0.3327, 0.6685, 0.9979], ["Ga", 0.3356, 0.1662, 0.9976], ["Ga", 0.4918, 0.4978, 0.9998], ["Ga", 0.6624, 0.8341, 0.0038], ["Ga", 0.4923, 0.009, 0.0014], ["Ga", 0.6655, 0.3366, 0.0003], ["Ga", 0.8239, 0.6619, 0.0014], ["Ga", 0.8229, 0.1621, 0.9993], ["N", 0.167, 0.6676, 0.0131], ["N", 0.321, 0.9968, 0.015], ["N", 0.1638, 0.1612, 0.0135], ["N", 0.322, 0.4947, 0.0116], ["N", 0.4948, 0.8388, 0.0129], ["N", 0.4979, 0.3343, 0.0132], ["N", 0.6584, 0.6627, 0.0148], ["N", 0.8311, 0.0014, 0.0142], ["N", 0.6638, 0.1707, 0.0142], ["N", 0.8338, 0.5011, 0.014], ["N", 0.991, 0.8282, 0.0132], ["N", 0.9923, 0.3291, 0.0127], ["Ga", 0.1675, 0.6672, 0.0544], ["Ga", 0.3315, 0.0003, 0.0552], ["Ga", 0.1674, 0.1664, 0.0543], ["Ga", 0.3315, 0.4991, 0.0538], ["Ga", 0.4982, 0.8341, 0.0547], ["Ga", 0.4993, 0.3329, 0.0543], ["Ga", 0.6655, 0.6652, 0.0555], ["Ga", 0.8339, 0.0012, 0.0552], ["Ga", 0.6669, 0.1676, 0.055], ["Ga", 0.8334, 0.4998, 0.055], ["Ga", 0.9992, 0.8329, 0.0548], ["Ga", 0.9991, 0.3324, 0.0543], ["N", 0.0, 0.5, 0.0683], ["N", 0.1667, 0.8333, 0.0683], ["N", 0.0, 0.0, 0.0683], ["N", 0.1667, 0.3333, 0.0683], ["N", 0.3333, 0.6667, 0.0683], ["N", 0.3333, 0.1667, 0.0683], ["N", 0.5, 0.5, 0.0683], ["N", 0.6667, 0.8333, 0.0683], ["N", 0.5, 0.0, 0.0683], ["N", 0.6667, 0.3333, 0.0683], ["N", 0.8333, 0.6667, 0.0683], ["N", 0.8333, 0.1667, 0.0683], ["Ga", 0.0, 0.5, 0.1096], ["Ga", 0.1667, 0.8333, 0.1096], ["Ga", 0.0, 0.0, 0.1096], ["Ga", 0.1667, 0.3333, 0.1096], ["Ga", 0.3333, 0.6667, 0.1096], ["Ga", 0.3333, 0.1667, 0.1096], ["Ga", 0.5, 0.5, 0.1096], ["Ga", 0.6667, 0.8333, 0.1096], ["Ga", 0.5, 0.0, 0.1096], ["Ga", 0.6667, 0.3333, 0.1096], ["Ga", 0.8333, 0.6667, 0.1096], ["Ga", 0.8333, 0.1667, 0.1096], ["N", 0.1667, 0.6667, 0.1231], ["N", 0.3333, 1.0, 0.1231], ["N", 0.1667, 0.1667, 0.1231], ["N", 0.3333, 0.5, 0.1231], ["N", 0.5, 0.8333, 0.1231], ["N", 0.5, 0.3333, 0.1231], ["N", 0.6667, 0.6667, 0.1231], ["N", 0.8333, 1.0, 0.1231], ["N", 0.6667, 0.1667, 0.1231], ["N", 0.8333, 0.5, 0.1231], ["N", 0.0, 0.8333, 0.1231], ["N", 1.0, 0.3333, 0.1231], ["Ga", 0.1667, 0.6667, 0.1644], ["Ga", 0.3333, 1.0, 0.1644], ["Ga", 0.1667, 0.1667, 0.1644], ["Ga", 0.3333, 0.5, 0.1644], ["Ga", 0.5, 0.8333, 0.1644], ["Ga", 0.5, 0.3333, 0.1644], ["Ga", 0.6667, 0.6667, 0.1644], ["Ga", 0.8333, 1.0, 0.1644], ["Ga", 0.6667, 0.1667, 0.1644], ["Ga", 0.8333, 0.5, 0.1644], ["Ga", 0.0, 0.8333, 0.1644], ["Ga", 1.0, 0.3333, 0.1644], ["N", 0.0, 0.5, 0.1779], ["N", 0.1667, 0.8333, 0.1779], ["N", 0.0, 0.0, 0.1779], ["N", 0.1667, 0.3333, 0.1779], ["N", 0.3333, 0.6667, 0.1779], ["N", 0.3333, 0.1667, 0.1779], ["N", 0.5, 0.5, 0.1779], ["N", 0.6667, 0.8333, 0.1779], ["N", 0.5, 0.0, 0.1779], ["N", 0.6667, 0.3333, 0.1779], ["N", 0.8333, 0.6667, 0.1779], ["N", 0.8333, 0.1667, 0.1779], ["Ga", 0.0, 0.5, 0.2192], ["Ga", 0.1667, 0.8333, 0.2192], ["Ga", 0.0, 0.0, 0.2192], ["Ga", 0.1667, 0.3333, 0.2192], ["Ga", 0.3333, 0.6667, 0.2192], ["Ga", 0.3333, 0.1667, 0.2192], ["Ga", 0.5, 0.5, 0.2192], ["Ga", 0.6667, 0.8333, 0.2192], ["Ga", 0.5, 0.0, 0.2192], ["Ga", 0.6667, 0.3333, 0.2192], ["Ga", 0.8333, 0.6667, 0.2192], ["Ga", 0.8333, 0.1667, 0.2192], ["N", 0.1667, 0.6667, 0.2327], ["N", 0.3333, 1.0, 0.2327], ["N", 0.1667, 0.1667, 0.2327], ["N", 0.3333, 0.5, 0.2327], ["N", 0.5, 0.8333, 0.2327], ["N", 0.5, 0.3333, 0.2327], ["N", 0.6667, 0.6667, 0.2327], ["N", 0.8333, 1.0, 0.2327], ["N", 0.6667, 0.1667, 0.2327], ["N", 0.8333, 0.5, 0.2327], ["N", 0.0, 0.8333, 0.2327], ["N", 1.0, 0.3333, 0.2327], ["H", 0.3333, 1.0, 0.2542], ["H", 0.1667, 0.1667, 0.2542], ["H", 0.3333, 0.5, 0.2542], ["H", 0.5, 0.8333, 0.2542], ["H", 0.6667, 0.6667, 0.2542], ["H", 0.6667, 0.1667, 0.2542], ["H", 0.8333, 0.5, 0.2542], ["H", 0.0, 0.8333, 0.2542], ["H", 1.0, 0.3333, 0.2542], ["B", 0.9981, 0.8298, 0.8206], ["O", 0.3275, 0.1537, 0.6277], ["O", 0.3189, 0.2405, 0.9627], ["O", 0.7536, 0.0553, 0.9141], ["B", 0.9817, 0.9915, 0.8537], ["B", 0.6968, 0.0764, 0.9384], ["B", 0.5691, 0.7791, 0.8201], ["O", 0.0412, 0.5839, 0.6397], ["O", 0.7878, 0.5657, 0.8683], ["B", 0.6417, 0.9391, 0.6436], ["O", 0.6505, 0.6951, 0.6714], ["O", 0.7144, 0.0193, 0.718], ["O", 0.1752, 0.8305, 0.6291], ["O", 0.0687, 0.9136, 0.9223], ["O", 0.4964, 0.6854, 0.9203], ["O", 0.0774, 0.0566, 0.6319], ["O", 0.2575, 0.908, 0.8749], ["B", 0.9676, 0.9495, 0.9293], ["B", 0.4011, 0.9542, 0.7613], ["B", 0.7378, 0.4861, 0.8444], ["O", 0.0285, 0.7201, 0.8721], ["O", 0.8251, 0.0561, 0.7631], ["O", 0.2945, 0.8843, 0.7424], ["O", 0.6361, 0.4945, 0.8298], ["O", 0.8292, 0.8442, 0.9215], ["O", 0.6983, 0.5243, 0.7596], ["O", 0.6674, 0.8131, 0.9658], ["O", 0.1559, 0.8432, 0.9622], ["O", 0.9143, 0.1176, 0.6881], ["B", 0.0376, 0.1434, 0.9492], ["O", 0.1539, 0.7613, 0.9157], ["O", 0.6838, 0.9787, 0.67], ["O", 0.6298, 0.315, 0.629], ["O", 0.5312, 0.6215, 0.7716], ["Ta", 0.6594, 0.7023, 0.9374], ["O", 0.1413, 0.3072, 0.6959], ["O", 0.1234, 0.7633, 0.6759], ["O", 0.0788, 0.6997, 0.7245], ["O", 0.4322, 0.4587, 0.8524], ["O", 0.2492, 0.5791, 0.9168], ["B", 0.7356, 0.9714, 0.7429], ["O", 0.5643, 0.0503, 0.9333], ["O", 0.0024, 0.528, 0.6894], ["O", 0.7902, 0.4022, 0.8359], ["O", 0.2599, 0.2322, 0.6643], ["B", 0.9465, 0.1788, 0.7593], ["O", 0.3304, 0.3673, 0.764], ["O", 0.9174, 0.5329, 0.9044], ["O", 0.6851, 0.3826, 0.9617], ["O", 0.4821, 0.8283, 0.828], ["B", 0.616, 0.7621, 0.7718], ["O", 0.3577, 0.6881, 0.9597], ["O", 0.4439, 0.4635, 0.6283], ["O", 0.9241, 0.7094, 0.8053], ["B", 0.0712, 0.6669, 0.6971], ["O", 0.7718, 0.1237, 0.9621], ["O", 0.0982, 0.3041, 0.8709], ["O", 0.9981, 0.3879, 0.8347], ["O", 0.6475, 0.5075, 0.9245], ["B", 0.9813, 0.2787, 0.6373], ["O", 0.678, 0.8367, 0.6314], ["O", 0.9008, 0.5266, 0.775], ["Ta", 0.9032, 0.1689, 0.8912], ["O", 0.5917, 0.4561, 0.6765], ["B", 0.9098, 0.6057, 0.882], ["B", 0.5647, 0.2273, 0.7531], ["B", 0.1154, 0.7298, 0.6479], ["B", 0.4457, 0.908, 0.8115], ["O", 0.9793, 0.3324, 0.9164], ["O", 0.5056, 0.087, 0.7571], ["O", 0.4335, 0.0126, 0.8248], ["B", 0.7152, 0.5033, 0.9496], ["Ta", 0.2805, 0.284, 0.8616], ["O", 0.2968, 0.1949, 0.8209], ["B", 0.0886, 0.3447, 0.8433], ["Ta", 0.0587, 0.5183, 0.9252], ["O", 0.9895, 0.0093, 0.9612], ["O", 0.5665, 0.9772, 0.6279], ["O", 0.1025, 0.7525, 0.7728], ["Ta", 0.2938, 0.0335, 0.8428], ["O", 0.1219, 0.0695, 0.8598], ["O", 0.4634, 0.1049, 0.971], ["O", 0.3179, 0.4734, 0.6677], ["B", 0.3686, 0.6527, 0.9331], ["B", 0.2338, 0.3371, 0.6752], ["O", 0.0889, 0.2658, 0.9617], ["O", 0.1848, 0.3352, 0.8272], ["B", 0.0112, 0.2167, 0.7062], ["B", 0.1489, 0.8, 0.8871], ["B", 0.594, 0.571, 0.6865], ["O", 0.0186, 0.5195, 0.962], ["O", 0.3829, 0.1914, 0.8683], ["B", 0.2071, 0.1383, 0.641], ["O", 0.0132, 0.1028, 0.9204], ["O", 0.6621, 0.8305, 0.7467], ["B", 0.3728, 0.5238, 0.6411], ["O", 0.117, 0.3364, 0.6281], ["O", 0.3243, 0.3367, 0.9037], ["Ta", 0.198, 0.2287, 0.7883], ["O", 0.5821, 0.6819, 0.8353], ["O", 0.4901, 0.1631, 0.678], ["O", 0.535, 0.5601, 0.7127], ["O", 0.6467, 0.8355, 0.7963], ["B", 0.7102, 0.7375, 0.6454], ["O", 0.9502, 0.3516, 0.6569], ["O", 0.0311, 0.2396, 0.7818], ["O", 0.1454, 0.0705, 0.7714], ["B", 0.7713, 0.039, 0.692], ["B", 0.5538, 0.5493, 0.8389], ["Ta", 0.4347, 0.345, 0.9337], ["O", 0.4121, 0.8794, 0.7838], ["B", 0.1598, 0.7795, 0.7466], ["B", 0.8677, 0.3463, 0.846], ["O", 0.4965, 0.2898, 0.7417], ["B", 0.9985, 0.4864, 0.6623], ["O", 0.8211, 0.2459, 0.8667], ["O", 0.7887, 0.6368, 0.9615], ["O", 0.926, 0.8814, 0.8354], ["B", 0.1253, 0.8432, 0.9353], ["Ta", 0.4922, 0.2862, 0.6555], ["O", 0.8945, 0.0303, 0.8662], ["O", 0.7014, 0.3102, 0.7625], ["B", 0.7662, 0.4524, 0.766], ["O", 0.4975, 0.5147, 0.9603], ["O", 0.9894, 0.2383, 0.7332], ["O", 0.4791, 0.2043, 0.9255], ["O", 0.1401, 0.8966, 0.8219], ["B", 0.9749, 0.6624, 0.7839], ["O", 0.7896, 0.6968, 0.6315], ["O", 0.8728, 0.1605, 0.627], ["B", 0.5028, 0.1211, 0.9435], ["O", 0.3603, 0.6298, 0.6297], ["Ta", 0.5133, 0.472, 0.7479]]}, "structure_after_r2scan": {"lattice_angstrom": [[9.567, 5.524, 0.0], [-9.567, 5.524, 0.0], [0.0, 0.0, 47.393]], "sites_fractional": [["Ga", 0.004, 0.5047, 0.589], ["Ga", 0.1719, 0.835, 0.5921], ["Ga", 0.0111, 0.0073, 0.5949], ["Ga", 0.1616, 0.3324, 0.5908], ["Ga", 0.3395, 0.6608, 0.5929], ["Ga", 0.3363, 0.1648, 0.5885], ["Ga", 0.4934, 0.4945, 0.5907], ["Ga", 0.6679, 0.8324, 0.5918], ["Ga", 0.5104, 0.996, 0.5939], ["Ga", 0.6646, 0.3301, 0.5923], ["Ga", 0.83, 0.673, 0.5944], ["Ga", 0.8348, 0.1661, 0.5914], ["N", 0.1733, 0.6674, 0.5792], ["N", 0.3424, 0.9983, 0.5788], ["N", 0.1691, 0.1691, 0.5775], ["N", 0.3284, 0.4944, 0.5769], ["N", 0.5011, 0.8284, 0.5782], ["N", 0.5019, 0.3336, 0.5772], ["N", 0.6625, 0.6636, 0.5786], ["N", 0.8388, 0.9981, 0.5796], ["N", 0.6686, 0.1659, 0.5785], ["N", 0.8344, 0.5049, 0.5811], ["N", 0.002, 0.8352, 0.5803], ["N", 0.9972, 0.3367, 0.5768], ["Ga", 0.1689, 0.6674, 0.5374], ["Ga", 0.3355, 0.9993, 0.5375], ["Ga", 0.1662, 0.1669, 0.5369], ["Ga", 0.3325, 0.4994, 0.5368], ["Ga", 0.5, 0.8328, 0.5374], ["Ga", 0.5003, 0.3339, 0.5367], ["Ga", 0.6659, 0.6664, 0.5375], ["Ga", 0.8347, 0.9995, 0.538], ["Ga", 0.6664, 0.166, 0.5376], ["Ga", 0.8327, 0.5009, 0.5379], ["Ga", 0.9999, 0.8342, 0.5384], ["Ga", 0.9997, 0.3334, 0.5363], ["N", 0.0, 0.5, 0.5237], ["N", 0.1667, 0.8333, 0.5237], ["N", 0.0, 0.0, 0.5237], ["N", 0.1667, 0.3333, 0.5237], ["N", 0.3333, 0.6667, 0.5237], ["N", 0.3333, 0.1667, 0.5237], ["N", 0.5, 0.5, 0.5237], ["N", 0.6667, 0.8333, 0.5237], ["N", 0.5, 0.0, 0.5237], ["N", 0.6667, 0.3333, 0.5237], ["N", 0.8333, 0.6667, 0.5237], ["N", 0.8333, 0.1667, 0.5237], ["Ga", 0.0, 0.5, 0.4824], ["Ga", 0.1667, 0.8333, 0.4824], ["Ga", 0.0, 0.0, 0.4824], ["Ga", 0.1667, 0.3333, 0.4824], ["Ga", 0.3333, 0.6667, 0.4824], ["Ga", 0.3333, 0.1667, 0.4824], ["Ga", 0.5, 0.5, 0.4824], ["Ga", 0.6667, 0.8333, 0.4824], ["Ga", 0.5, 0.0, 0.4824], ["Ga", 0.6667, 0.3333, 0.4824], ["Ga", 0.8333, 0.6667, 0.4824], ["Ga", 0.8333, 0.1667, 0.4824], ["N", 0.1667, 0.6667, 0.4689], ["N", 0.3333, 1.0, 0.4689], ["N", 0.1667, 0.1667, 0.4689], ["N", 0.3333, 0.5, 0.4689], ["N", 0.5, 0.8333, 0.4689], ["N", 0.5, 0.3333, 0.4689], ["N", 0.6667, 0.6667, 0.4689], ["N", 0.8333, 1.0, 0.4689], ["N", 0.6667, 0.1667, 0.4689], ["N", 0.8333, 0.5, 0.4689], ["N", 0.0, 0.8333, 0.4689], ["N", 1.0, 0.3333, 0.4689], ["Ga", 0.1667, 0.6667, 0.4276], ["Ga", 0.3333, 1.0, 0.4276], ["Ga", 0.1667, 0.1667, 0.4276], ["Ga", 0.3333, 0.5, 0.4276], ["Ga", 0.5, 0.8333, 0.4276], ["Ga", 0.5, 0.3333, 0.4276], ["Ga", 0.6667, 0.6667, 0.4276], ["Ga", 0.8333, 1.0, 0.4276], ["Ga", 0.6667, 0.1667, 0.4276], ["Ga", 0.8333, 0.5, 0.4276], ["Ga", 0.0, 0.8333, 0.4276], ["Ga", 1.0, 0.3333, 0.4276], ["N", 0.0, 0.5, 0.4141], ["N", 0.1667, 0.8333, 0.4141], ["N", 0.0, 0.0, 0.4141], ["N", 0.1667, 0.3333, 0.4141], ["N", 0.3333, 0.6667, 0.4141], ["N", 0.3333, 0.1667, 0.4141], ["N", 0.5, 0.5, 0.4141], ["N", 0.6667, 0.8333, 0.4141], ["N", 0.5, 0.0, 0.4141], ["N", 0.6667, 0.3333, 0.4141], ["N", 0.8333, 0.6667, 0.4141], ["N", 0.8333, 0.1667, 0.4141], ["Ga", 0.0, 0.5, 0.3728], ["Ga", 0.1667, 0.8333, 0.3728], ["Ga", 0.0, 0.0, 0.3728], ["Ga", 0.1667, 0.3333, 0.3728], ["Ga", 0.3333, 0.6667, 0.3728], ["Ga", 0.3333, 0.1667, 0.3728], ["Ga", 0.5, 0.5, 0.3728], ["Ga", 0.6667, 0.8333, 0.3728], ["Ga", 0.5, 0.0, 0.3728], ["Ga", 0.6667, 0.3333, 0.3728], ["Ga", 0.8333, 0.6667, 0.3728], ["Ga", 0.8333, 0.1667, 0.3728], ["N", 0.1667, 0.6667, 0.3593], ["N", 0.3333, 1.0, 0.3593], ["N", 0.1667, 0.1667, 0.3593], ["N", 0.3333, 0.5, 0.3593], ["N", 0.5, 0.8333, 0.3593], ["N", 0.5, 0.3333, 0.3593], ["N", 0.6667, 0.6667, 0.3593], ["N", 0.8333, 1.0, 0.3593], ["N", 0.6667, 0.1667, 0.3593], ["N", 0.8333, 0.5, 0.3593], ["N", 0.0, 0.8333, 0.3593], ["N", 1.0, 0.3333, 0.3593], ["H", 0.3333, 1.0, 0.3378], ["H", 0.1667, 0.1667, 0.3378], ["H", 0.3333, 0.5, 0.3378], ["H", 0.5, 0.8333, 0.3378], ["H", 0.6667, 0.6667, 0.3378], ["H", 0.6667, 0.1667, 0.3378], ["H", 0.8333, 0.5, 0.3378], ["H", 0.0, 0.8333, 0.3378], ["H", 1.0, 0.3333, 0.3378], ["Ga", 0.003, 0.5007, 0.0015], ["Ga", 0.1646, 0.8335, 0.0004], ["Ga", 0.999, 0.9992, 0.0013], ["Ga", 0.1591, 0.3242, 0.9987], ["Ga", 0.3363, 0.6702, 0.9984], ["Ga", 0.3366, 0.1685, 0.998], ["Ga", 0.4969, 0.4995, 0.9994], ["Ga", 0.6659, 0.8341, 0.0035], ["Ga", 0.4954, 0.0077, 0.0006], ["Ga", 0.6683, 0.3371, 0.0004], ["Ga", 0.8289, 0.6638, 0.0016], ["Ga", 0.8267, 0.1629, 0.9984], ["N", 0.1703, 0.6689, 0.0133], ["N", 0.326, 0.0002, 0.0144], ["N", 0.1671, 0.1646, 0.0136], ["N", 0.327, 0.4969, 0.0116], ["N", 0.4993, 0.8399, 0.0131], ["N", 0.5007, 0.3349, 0.0133], ["N", 0.6624, 0.6633, 0.0149], ["N", 0.8342, 0.0026, 0.0141], ["N", 0.667, 0.1705, 0.0136], ["N", 0.8368, 0.5018, 0.0141], ["N", 0.9952, 0.8309, 0.0133], ["N", 0.9951, 0.3288, 0.0129], ["Ga", 0.1678, 0.6674, 0.0545], ["Ga", 0.3321, 0.0007, 0.0549], ["Ga", 0.1677, 0.1669, 0.0544], ["Ga", 0.3321, 0.4992, 0.0538], ["Ga", 0.499, 0.8345, 0.0547], ["Ga", 0.4997, 0.3332, 0.0543], ["Ga", 0.6657, 0.6652, 0.0554], ["Ga", 0.8342, 0.0015, 0.055], ["Ga", 0.6673, 0.1675, 0.0546], ["Ga", 0.8337, 0.4999, 0.0551], ["Ga", 0.9996, 0.8332, 0.0548], ["Ga", 0.9992, 0.332, 0.0542], ["N", 0.0, 0.5, 0.0683], ["N", 0.1667, 0.8333, 0.0683], ["N", 0.0, 0.0, 0.0683], ["N", 0.1667, 0.3333, 0.0683], ["N", 0.3333, 0.6667, 0.0683], ["N", 0.3333, 0.1667, 0.0683], ["N", 0.5, 0.5, 0.0683], ["N", 0.6667, 0.8333, 0.0683], ["N", 0.5, 0.0, 0.0683], ["N", 0.6667, 0.3333, 0.0683], ["N", 0.8333, 0.6667, 0.0683], ["N", 0.8333, 0.1667, 0.0683], ["Ga", 0.0, 0.5, 0.1096], ["Ga", 0.1667, 0.8333, 0.1096], ["Ga", 0.0, 0.0, 0.1096], ["Ga", 0.1667, 0.3333, 0.1096], ["Ga", 0.3333, 0.6667, 0.1096], ["Ga", 0.3333, 0.1667, 0.1096], ["Ga", 0.5, 0.5, 0.1096], ["Ga", 0.6667, 0.8333, 0.1096], ["Ga", 0.5, 0.0, 0.1096], ["Ga", 0.6667, 0.3333, 0.1096], ["Ga", 0.8333, 0.6667, 0.1096], ["Ga", 0.8333, 0.1667, 0.1096], ["N", 0.1667, 0.6667, 0.1231], ["N", 0.3333, 1.0, 0.1231], ["N", 0.1667, 0.1667, 0.1231], ["N", 0.3333, 0.5, 0.1231], ["N", 0.5, 0.8333, 0.1231], ["N", 0.5, 0.3333, 0.1231], ["N", 0.6667, 0.6667, 0.1231], ["N", 0.8333, 1.0, 0.1231], ["N", 0.6667, 0.1667, 0.1231], ["N", 0.8333, 0.5, 0.1231], ["N", 0.0, 0.8333, 0.1231], ["N", 1.0, 0.3333, 0.1231], ["Ga", 0.1667, 0.6667, 0.1644], ["Ga", 0.3333, 1.0, 0.1644], ["Ga", 0.1667, 0.1667, 0.1644], ["Ga", 0.3333, 0.5, 0.1644], ["Ga", 0.5, 0.8333, 0.1644], ["Ga", 0.5, 0.3333, 0.1644], ["Ga", 0.6667, 0.6667, 0.1644], ["Ga", 0.8333, 1.0, 0.1644], ["Ga", 0.6667, 0.1667, 0.1644], ["Ga", 0.8333, 0.5, 0.1644], ["Ga", 0.0, 0.8333, 0.1644], ["Ga", 1.0, 0.3333, 0.1644], ["N", 0.0, 0.5, 0.1779], ["N", 0.1667, 0.8333, 0.1779], ["N", 0.0, 0.0, 0.1779], ["N", 0.1667, 0.3333, 0.1779], ["N", 0.3333, 0.6667, 0.1779], ["N", 0.3333, 0.1667, 0.1779], ["N", 0.5, 0.5, 0.1779], ["N", 0.6667, 0.8333, 0.1779], ["N", 0.5, 0.0, 0.1779], ["N", 0.6667, 0.3333, 0.1779], ["N", 0.8333, 0.6667, 0.1779], ["N", 0.8333, 0.1667, 0.1779], ["Ga", 0.0, 0.5, 0.2192], ["Ga", 0.1667, 0.8333, 0.2192], ["Ga", 0.0, 0.0, 0.2192], ["Ga", 0.1667, 0.3333, 0.2192], ["Ga", 0.3333, 0.6667, 0.2192], ["Ga", 0.3333, 0.1667, 0.2192], ["Ga", 0.5, 0.5, 0.2192], ["Ga", 0.6667, 0.8333, 0.2192], ["Ga", 0.5, 0.0, 0.2192], ["Ga", 0.6667, 0.3333, 0.2192], ["Ga", 0.8333, 0.6667, 0.2192], ["Ga", 0.8333, 0.1667, 0.2192], ["N", 0.1667, 0.6667, 0.2327], ["N", 0.3333, 1.0, 0.2327], ["N", 0.1667, 0.1667, 0.2327], ["N", 0.3333, 0.5, 0.2327], ["N", 0.5, 0.8333, 0.2327], ["N", 0.5, 0.3333, 0.2327], ["N", 0.6667, 0.6667, 0.2327], ["N", 0.8333, 1.0, 0.2327], ["N", 0.6667, 0.1667, 0.2327], ["N", 0.8333, 0.5, 0.2327], ["N", 0.0, 0.8333, 0.2327], ["N", 1.0, 0.3333, 0.2327], ["H", 0.3333, 1.0, 0.2542], ["H", 0.1667, 0.1667, 0.2542], ["H", 0.3333, 0.5, 0.2542], ["H", 0.5, 0.8333, 0.2542], ["H", 0.6667, 0.6667, 0.2542], ["H", 0.6667, 0.1667, 0.2542], ["H", 0.8333, 0.5, 0.2542], ["H", 0.0, 0.8333, 0.2542], ["H", 1.0, 0.3333, 0.2542], ["B", 0.0887, 0.8776, 0.8166], ["O", 0.3243, 0.1556, 0.6275], ["O", 0.332, 0.2381, 0.9621], ["O", 0.7817, 0.0583, 0.9122], ["B", 0.0502, 0.0175, 0.8519], ["B", 0.7236, 0.0844, 0.936], ["B", 0.6556, 0.8217, 0.8278], ["O", 0.0742, 0.6059, 0.6429], ["O", 0.8781, 0.6261, 0.8676], ["B", 0.645, 0.9359, 0.6456], ["O", 0.6695, 0.6977, 0.6733], ["O", 0.7462, 0.9578, 0.7188], ["O", 0.1924, 0.8473, 0.6297], ["O", 0.093, 0.9242, 0.9229], ["O", 0.5163, 0.6943, 0.9211], ["O", 0.0738, 0.0585, 0.6323], ["O", 0.3438, 0.9633, 0.8745], ["B", 0.9913, 0.957, 0.9297], ["B", 0.5144, 0.993, 0.7661], ["B", 0.7974, 0.5216, 0.8492], ["O", 0.1184, 0.7706, 0.8729], ["O", 0.8983, 0.0416, 0.7604], ["O", 0.4207, 0.9218, 0.7452], ["O", 0.6816, 0.518, 0.8388], ["O", 0.8528, 0.8523, 0.9225], ["O", 0.7891, 0.5586, 0.7538], ["O", 0.6873, 0.8154, 0.9661], ["O", 0.1546, 0.83, 0.9626], ["O", 0.9176, 0.1228, 0.687], ["B", 0.0591, 0.1542, 0.9489], ["O", 0.2427, 0.8352, 0.9169], ["O", 0.6841, 0.9722, 0.6724], ["O", 0.6243, 0.308, 0.6293], ["O", 0.6209, 0.617, 0.7845], ["Ta", 0.6813, 0.7094, 0.9369], ["O", 0.1441, 0.3108, 0.6959], ["O", 0.1978, 0.7905, 0.6769], ["O", 0.2177, 0.7341, 0.7244], ["O", 0.4668, 0.4961, 0.8512], ["O", 0.269, 0.5777, 0.9189], ["B", 0.796, 0.9417, 0.744], ["O", 0.5941, 0.0623, 0.93], ["O", 0.0851, 0.5557, 0.6919], ["O", 0.8328, 0.424, 0.8413], ["O", 0.2596, 0.235, 0.6642], ["B", 0.9884, 0.1821, 0.7563], ["O", 0.396, 0.3964, 0.7634], ["O", 0.9915, 0.5827, 0.9051], ["O", 0.6838, 0.3816, 0.9617], ["O", 0.5968, 0.9009, 0.8357], ["B", 0.695, 0.7589, 0.7807], ["O", 0.3792, 0.6963, 0.9609], ["O", 0.4482, 0.4665, 0.6287], ["O", 0.0194, 0.7629, 0.7996], ["B", 0.1697, 0.6958, 0.6981], ["O", 0.7955, 0.1305, 0.9603], ["O", 0.1301, 0.3142, 0.8701], ["O", 0.0331, 0.3996, 0.8341], ["O", 0.6663, 0.5129, 0.9237], ["B", 0.9875, 0.2944, 0.6385], ["O", 0.6833, 0.8347, 0.633], ["O", 0.0024, 0.5823, 0.77], ["Ta", 0.9331, 0.1656, 0.8889], ["O", 0.5862, 0.4528, 0.6769], ["B", 0.9965, 0.6608, 0.882], ["B", 0.6652, 0.2656, 0.7604], ["B", 0.1562, 0.7503, 0.6496], ["B", 0.5502, 0.9657, 0.8174], ["O", 0.9875, 0.328, 0.9142], ["O", 0.6203, 0.1269, 0.7628], ["O", 0.5278, 0.0698, 0.8278], ["B", 0.7256, 0.506, 0.9496], ["Ta", 0.3269, 0.3126, 0.8604], ["O", 0.3572, 0.2331, 0.8202], ["B", 0.1208, 0.3529, 0.8424], ["Ta", 0.0788, 0.5064, 0.9267], ["O", 0.0105, 0.0214, 0.9615], ["O", 0.5747, 0.9762, 0.6288], ["O", 0.2107, 0.8045, 0.7708], ["Ta", 0.3768, 0.0823, 0.8427], ["O", 0.187, 0.0989, 0.86], ["O", 0.4715, 0.0884, 0.9683], ["O", 0.3229, 0.4778, 0.6681], ["B", 0.3902, 0.6593, 0.9345], ["B", 0.237, 0.3415, 0.6753], ["O", 0.109, 0.2795, 0.9607], ["O", 0.2163, 0.3426, 0.8261], ["B", 0.0117, 0.2232, 0.705], ["B", 0.237, 0.8582, 0.8883], ["B", 0.6168, 0.575, 0.6888], ["O", 0.0262, 0.5082, 0.9628], ["O", 0.4516, 0.2444, 0.867], ["B", 0.2045, 0.1406, 0.641], ["O", 0.0395, 0.1127, 0.9204], ["O", 0.7318, 0.8067, 0.7538], ["B", 0.3781, 0.5275, 0.6414], ["O", 0.1208, 0.3412, 0.6282], ["O", 0.3535, 0.3501, 0.9031], ["Ta", 0.256, 0.2568, 0.7868], ["O", 0.6541, 0.7223, 0.8451], ["O", 0.4816, 0.1601, 0.6785], ["O", 0.5909, 0.5735, 0.7173], ["O", 0.7183, 0.8491, 0.8021], ["B", 0.7189, 0.7368, 0.6465], ["O", 0.972, 0.3729, 0.6593], ["O", 0.086, 0.2563, 0.7762], ["O", 0.2134, 0.0986, 0.7716], ["B", 0.7831, 0.019, 0.693], ["B", 0.6051, 0.5821, 0.8443], ["Ta", 0.4542, 0.3453, 0.9338], ["O", 0.5148, 0.9225, 0.7902], ["B", 0.2832, 0.8199, 0.7465], ["B", 0.9043, 0.3563, 0.8464], ["O", 0.5743, 0.3134, 0.7552], ["B", 0.0454, 0.5107, 0.665], ["O", 0.8527, 0.2406, 0.8636], ["O", 0.8011, 0.6377, 0.9618], ["O", 0.0082, 0.9218, 0.8307], ["B", 0.163, 0.8652, 0.9355], ["Ta", 0.4883, 0.2839, 0.6558], ["O", 0.9492, 0.0357, 0.8653], ["O", 0.8056, 0.357, 0.7648], ["B", 0.8655, 0.5, 0.7629], ["O", 0.5139, 0.5158, 0.9602], ["O", 0.9811, 0.2431, 0.7317], ["O", 0.4909, 0.2016, 0.9246], ["O", 0.2289, 0.9406, 0.8212], ["B", 0.0772, 0.7165, 0.7795], ["O", 0.7959, 0.6959, 0.6318], ["O", 0.8709, 0.1822, 0.6285], ["B", 0.5187, 0.1162, 0.9414], ["O", 0.3672, 0.6345, 0.63], ["Ta", 0.5912, 0.4957, 0.7527]]}, "definitions": "The barrier for holes is the channel's valence edge less the insulator's, and that for electrons is the insulator's conduction edge less the channel's. By our own rule, the glass's valence edge passes over one filled level for every 20 anions, which in oxides usually puts it 0.2 to 0.7 eV under the highest, and with nitrogen can put it further. Its conduction edge passes over up to as many empty levels that are spread over fewer than ten atoms.", "run_times": ["r²SCAN and HSE06 on the channel's crystal (4 atoms): 11 s on 16 vCPUs (Intel Xeon).", "melt, quench and vibrations of the glass with PET-MAD, 6 runs (119 atoms): 3,123 to 4,122 s each on 4 vCPUs (AMD EPYC).", "r²SCAN relaxation of the glass in the DFT code, 6 runs (119 atoms): 272 to 992 s each on 16 vCPUs (AMD EPYC, Intel Xeon).", "levels of the glass in the DFT code, once with HSE06 and twice with dielectric-dependent PBE0, 6 runs (119 atoms): 239 to 774 s each on 16 vCPUs (AMD EPYC, Intel Xeon).", "melt and quench of the insulator on the channel with PET-MAD, 10 runs (301 atoms): 1,010 to 2,274 s each on 16 vCPUs (AMD EPYC, Intel Xeon).", "r²SCAN relaxation of the stack in the DFT code, 10 runs (391 atoms): 358 to 926 s each on 16 vCPUs (AMD EPYC, Intel Xeon)."]}